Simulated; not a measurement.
{"formula": "Cs2Pt3Se4", "space_group": "Fmmm", "property": "effective masses", "method": {"name": "r²SCAN+rVV10 without spin–orbit coupling or phonons, as the bare bands' conductivity masses, averaged over each edge's carriers at 300 K", "program": "The DFT code and BoltzTraP2 26.3.1", "known_error": "In our tests against HSE06 with spin–orbit coupling, r²SCAN's mean masses were 8% off for the electrons of 12 semiconductors and 13% off for the holes of nine, which were mostly too light."}, "notes": ["A carrier's mass is the harmonic mean over directions.", "The distance to the next band is the least at one k-point, among the states within 0.1 eV of the edge.", "Spin–orbit coupling on its heavy atoms can change the masses markedly.", "Coordinates of k are in the reciprocal axes of the conventional cell.", "The remaining notes are on the crystal's structure and ground state.", "The gap in r²SCAN+rVV10 is typically 20 to 30% too narrow, by our tests."], "values": {"electron_mass_mₑ": 1.0, "electron_masses_by_direction_mₑ": {"along a": 0.6, "along c": 1.3, "along b": 2.1}, "electron_density_of_states_mass_mₑ": 2.4, "effective_density_of_conduction_states_at_300_K_per_cm3": 9.5e+19, "conduction_bottom_at": "near k = (0.42, 0.04, 1)", "distance_to_the_next_conduction_band_eV": 0.3, "hole_mass_mₑ": 0.93, "hole_masses_by_direction_mₑ": {"along b": 0.68, "along c": 0.85, "along a": 1.8}, "hole_density_of_states_mass_mₑ": 0.93, "effective_density_of_valence_states_at_300_K_per_cm3": 2.2e+19, "valence_top_at": "zone-boundary point k = (0, 1, 1)", "distance_to_the_next_valence_band_eV": 0.32}, "structure": {"cell": {"a": 6.613, "b": 11.379, "c": 13.627}, "sites": [["Cs", "8i", 0, 0, 0.3525], ["Pt", "4a", 0, 0, 0], ["Pt", "8e", 0.25, 0.25, 0], ["Se", "16m", 0, 0.1674, 0.1157]], "relaxed_in": "r²SCAN+rVV10", "starting_structure": "a calculated one from the Materials Project"}, "ground_state": {"method": "r²SCAN+rVV10", "program": "dft", "energy_above_hull_meV_per_atom": 0, "magnetic_order": "none"}, "run_times": {"this_property": ["r²SCAN+rVV10 single point with band energies, 2 runs (9 atoms, 32 k-points): 9 s (bands at 1 k-point) and 16 s (bands at 48 k-points) on 4 vCPUs (AMD EPYC).", "r²SCAN+rVV10 single point with band energies, 4 runs (9 atoms, 32 k-points): from 9 s (bands at 258 k-points) to 18 s (bands at 260 k-points) on 16 vCPUs (AMD EPYC), summing to 55 s.", "BoltzTraP2, band interpolation and Boltzmann transport (9 atoms, 5 bands, 530 irreducible k-points): 8 s on 4 vCPUs (AMD EPYC).", "Together these used 17 vCPU-minutes."]}}